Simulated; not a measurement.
{"material": "amorphous Ga₂₉In₂₉Si₂₉Zn₁₃ oxide", "nominal_atomic_percent": {"Ga": 11.24, "In": 11.24, "O": 61.24, "Si": 11.24, "Zn": 5.04}, "how_its_cells_were_made": "The learned potential PET-MAD-S 1.6 cooled 6 melts of about 98 atoms (starting temperature 3600 to 4300 K) at 79 to 94 K/ps, with its pressure corrected to DFT's, to 45% of their starting temperature, and then to 300 K in a few ps. VASP, in r²SCAN+rVV10 without spin, then relaxed each glass's atoms and volume at 0 K. Springs kept the hot anions from pairing. So fast a quench leaves more disorder than a real glass has, and the composition may really crystallise or unmix.", "cell": "Number 1 of 6. One cell's values scatter about the glass's.", "atoms_in_the_cell": {"Ga": 11, "In": 11, "O": 60, "Si": 11, "Zn": 5}, "structure": {"method": "A learned potential's quench, last relaxed in r²SCAN+rVV10 by our DFT code.", "cubic_cell_side_angstrom": 10.586, "positions_angstrom": {"Ga": [[9.08, 8.82, 3.0], [6.97, 2.86, 10.32], [8.86, 3.13, 7.92], [4.96, 6.4, 8.86], [5.11, 2.23, 4.85], [1.58, 4.14, 1.68], [0.84, 7.06, 1.75], [1.81, 6.62, 9.58], [7.17, 7.22, 5.51], [3.2, 8.55, 7.21], [2.94, 0.37, 5.48]], "In": [[1.86, 8.01, 4.58], [7.28, 0.95, 3.13], [0.94, 0.34, 7.84], [3.49, 1.36, 10.45], [4.59, 3.52, 1.94], [10.23, 8.01, 7.46], [1.69, 1.17, 2.61], [3.16, 3.59, 7.58], [6.48, 9.01, 1.11], [8.87, 0.49, 10.28], [0.98, 2.86, 5.15]], "O": [[0.06, 5.92, 3.07], [7.44, 7.14, 1.06], [5.83, 2.57, 3.21], [10.32, 4.05, 8.57], [1.72, 8.39, 0.33], [2.07, 1.75, 6.74], [6.99, 3.31, 5.6], [5.59, 10.41, 2.56], [6.63, 9.81, 7.53], [8.02, 1.96, 1.04], [2.17, 5.49, 8.07], [8.65, 2.46, 3.7], [3.2, 10.52, 1.55], [7.82, 1.98, 8.95], [7.31, 4.66, 10.49], [7.51, 4.43, 7.7], [5.64, 5.37, 1.84], [8.99, 4.85, 4.79], [2.22, 10.56, 9.57], [0.63, 0.79, 4.55], [4.29, 10.2, 6.56], [0.71, 3.08, 3.07], [5.21, 9.58, 10.01], [6.16, 0.73, 5.21], [6.12, 8.67, 5.18], [1.9, 9.58, 6.27], [4.59, 8.29, 1.86], [6.11, 5.76, 5.82], [3.31, 9.64, 4.01], [3.27, 1.78, 4.34], [8.31, 7.21, 3.85], [2.18, 2.93, 9.33], [2.09, 4.47, 5.83], [7.66, 9.35, 9.81], [0.21, 3.3, 0.56], [3.1, 7.0, 6.02], [3.7, 6.62, 10.19], [4.72, 8.1, 8.06], [2.31, 7.44, 2.73], [6.61, 7.24, 9.11], [8.32, 5.0, 2.28], [3.09, 4.81, 2.51], [9.96, 8.12, 1.53], [5.18, 2.54, 0.05], [9.54, 2.74, 6.17], [5.01, 4.79, 8.05], [2.73, 2.54, 1.38], [0.59, 6.73, 6.03], [4.81, 3.25, 6.35], [9.99, 10.08, 6.64], [9.84, 6.83, 9.14], [10.36, 9.65, 9.51], [1.25, 5.72, 0.53], [8.16, 9.99, 1.84], [0.49, 0.23, 1.14], [0.03, 8.91, 4.2], [8.37, 7.36, 6.85], [10.45, 1.61, 9.13], [8.64, 10.28, 4.33], [1.73, 8.04, 8.31]], "Si": [[4.14, 9.71, 2.62], [10.11, 10.25, 5.01], [6.24, 8.89, 8.82], [7.13, 5.57, 1.24], [9.12, 5.81, 3.5], [5.86, 9.97, 6.09], [6.12, 4.39, 6.7], [1.04, 9.82, 10.56], [1.91, 5.95, 6.51], [8.48, 3.33, 5.03], [0.53, 3.06, 9.57]], "Zn": [[8.17, 6.11, 8.4], [3.64, 8.58, 10.56], [3.88, 6.46, 1.99], [9.39, 3.1, 1.97], [8.98, 7.87, 10.47]]}}, "density": {"method": "The volume that VASP's r²SCAN+rVV10 gave after the learned potential's quench.", "known_error": "It was 4% from the measured density (root mean square) in 45 oxide glasses and dense films.", "g_per_cm3": 5.08}, "thermal_conductivity": {"method": "Calculated by the harmonic theory of Allen and Feldman, in r²SCAN+rVV10 without spin, by our plane-wave PAW DFT code. That relaxed the cell's atoms again at its volume, to 0.003 eV/Å, and found its force constants by perturbation theory, at 500 eV and Γ. They were interpolated to 4×4×4 wavevectors, with the long-ranged forces of the Born charges. A mode's diffusivity sums its couplings to the others by the heat flux, and we gave that sum's delta function a Gaussian's standard deviation of 1.2 meV, which is four spacings of the lower half of the modes. The modes have Bose–Einstein statistics, and the structure is frozen at every temperature. Anharmonicity, the long free paths of sound waves, any electrons' heat and a film's interfaces are left out.", "known_error": "It usually reads low, and it failed its check on films. For about 55 bulk oxide glasses at room temperature, it gave a median 0.8 of the measured value, and 0.65 to 1.1 for eight in ten. About a quarter of those were measured as diffusivities, which we multiplied by our own heat capacities. For 19 oxide and nitride films the median was 0.8 too, but that range was 0.5 to 1.6, and it predicted the changes between one laboratory's films no better than assuming none. In–Zn and In–Ga–Zn oxides read 0.45 to 0.75, and no oxide of Hf or Zr could be checked. Other temperatures are nearly unchecked, and the cold values can be much lower still, as Si₃N₄'s was at 100 K.", "at_300_k_w_per_m_k": 0.72, "along_x_y_and_z_at_300_k_w_per_m_k": [0.761, 0.706, 0.694], "by_temperature_w_per_m_k": {"100 K": 0.403, "150 K": 0.531, "200 K": 0.618, "250 K": 0.677, "300 K": 0.72, "400 K": 0.774, "500 K": 0.805, "600 K": 0.824}}, "dielectric_response": {"method": "Perturbation theory in r²SCAN+rVV10 by our DFT code, on a shifted 2×2×2 mesh, with the ions' part from the harmonic modes at Γ. One soft mode can dominate that part in a cell.", "known_error": "These weren't themselves checked against measurements. In 356 oxide cells both constants were a median 2% above those of a method in VASP, whose static constant erred by about 25% against measured oxides. That one was 1.6 to 1.8 times too high for five of nine films with much La or Zr, and only 0.4 to 0.6 of the four highest measured constants, those of Nb₂O₅, SrTa₂O₆, LaLuO₃ and a bismuth borate.", "electronic_dielectric_constant": 3.45, "static_dielectric_constant": 10.8, "mean_born_charges_e": {"Ga": 2.95, "In": 3.25, "O": -1.93, "Si": 3.32, "Zn": 2.17}}, "run_times": ["r²SCAN+rVV10 relaxation, perturbation theory with a field and Allen–Feldman sums in our DFT code (98 atoms): 612 s on 16 vCPUs (AMD EPYC)."]}